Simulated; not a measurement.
{"formula": "Cu2PuO2(PO4)2", "space_group": "C2/m", "property": "orbital make-up of the electronic states", "method": {"name": "r²SCAN+U (U = 3 eV on Cu), with Löwdin's projections of the states", "program": "our DFT code", "known_error": "In our tests on eleven compounds of Cr to Ni, VASP's U, which acts on other orbitals than our DFT code's, gave the d states 1 to 9 points more of the valence edge, in one made the lowest empty state another band's, and moved the d states' centre up by up to 0.4 eV and the anion's p down by up to 0.6 in the five where those were compared, while another choice of orbitals often changes a share by 10 to 60% of itself."}, "notes": ["Our DFT code projects the states on free atoms' orbitals, made orthogonal by Löwdin's method, and our own script averages over energy, so counts and shares are approximate.", "A shell's centre is the mean energy of the middle 80% of its filled states, over all its element's atoms, and its marks are the means around their 10% and 90% points. Its count includes its share of the bonds, so a formally empty shell has one too.", "What a shell has below the lowest energy that is counted, as in the 2s bands of N, O and F, is left out, so its count can be short.", "Energies are from the valence-band top, and states are counted down to −12 eV. A shell may have gaps between its marks, so its centre is a mean and needn't be a level. Weight in a distant band can pull a mark far out, and the centre too.", "The U lowers the filled states of the shell that it acts on and raises the empty ones, so these figures depend on its size.", "In reality the 5f states of Pu are much changed by spin–orbit coupling and by correlation, which are left out, so their figures are only a rough guide.", "The shares of the highest filled and the lowest empty state are means over any states that are degenerate with them. Those within 0.3 eV can differ, since a flatter band nearby can outweigh that state.", "The rest of the states lies in shells that aren't named, such as most elements' outer s, or in no orbital, as between the atoms. Most metals' empty p shells aren't projected on, so their neighbours' counts and shares take in part of that weight.", "The d shell of Pu is wide enough to take in part of the neighbours' states, so its weight in the filled states can be too high.", "The remaining notes are on the crystal's structure and ground state.", "A partly filled 5f shell has several states in r²SCAN, and a calculation can end in one that is up to 0.1 eV per atom above the lowest, with another gap and another ranking of the magnetic orders.", "r²SCAN puts the filled 5f levels of plutonium too high and the empty ones too low, so the real gap may be much wider than r²SCAN's, as it was by 1.5 to 2 eV in our tests of three dioxides.", "r²SCAN+U can choose the wrong magnetic order, or give one to a crystal that really has none."], "caution": "The crystal's structure or ground state is in some doubt; see the notes after the results.", "structure": {"cell": {"a": 14.091, "b": 5.763, "c": 5.035, "beta": 106.64}, "sites": [["Cu", "4e", 0.25, 0.25, 0], ["Pu", "2c", 0, 0, 0.5], ["P", "4i", 0.3491, 0, 0.5786], ["O", "4i", 0.0879, 0, 0.8297], ["O", "4i", 0.2799, 0, 0.2732], ["O", "4i", 0.2804, 0, 0.7734], ["O", "8j", 0.0898, 0.2803, 0.3687]], "relaxed_in": "r²SCAN+U (U = 3 eV on Cu)", "starting_structure": "a guess, made by putting other elements into another crystal's structure, and relaxing or resizing it with learned potentials"}, "values": {"filled_shells": {"Cu 3d": {"electrons_per_atom": 9.2, "centre_eV": -3.5, "lower_mark_eV": -5.7, "upper_mark_eV": -1.7}, "Pu 6d": {"electrons_per_atom": 1.5, "centre_eV": -3.86, "lower_mark_eV": -6.3, "upper_mark_eV": -2.1}, "Pu 5f": {"electrons_per_atom": 4.8, "centre_eV": -1.51, "lower_mark_eV": -3.6, "upper_mark_eV": -0.1}, "P 3p": {"electrons_per_atom": 1.0, "centre_eV": -5.23, "lower_mark_eV": -7.1, "upper_mark_eV": -2.4}, "O 2p": {"electrons_per_atom": 4.8, "centre_eV": -3.06, "lower_mark_eV": -6.5, "upper_mark_eV": -0.8}}, "shares_within_0.3_eV_of_the_valence_band_top_percent": {"Pu 5f": 71, "O 2p": 25, "Cu 3d": 1, "the rest": 3}, "shares_within_0.3_eV_of_the_conduction_band_bottom_percent": {"Pu 5f": 87, "O 2p": 9, "Cu 3d": 1, "P 3p": 1, "the rest": 2}, "shares_of_the_highest_filled_state_percent": {"Pu 5f": 74, "O 2p": 22, "Cu 3d": 1, "the rest": 3}, "shares_of_the_lowest_empty_state_percent": {"Pu 5f": 91, "O 2p": 5, "P 3p": 1, "the rest": 2}}, "ground_state": {"method": "r²SCAN+U", "program": "our DFT code", "energy_above_hull_meV_per_atom": 0, "magnetic_order": "antiferromagnetic"}, "notes_on_the_results": {"notes": ["The remaining notes are on the crystal's structure and ground state.", "The ground state's moments on plutonium are the spins alone, without the orbital moments that spin–orbit coupling brings. The real moments on plutonium, and their order, may be quite different, or they may vanish.", "The electrons with a U may settle in several states, and this is the lowest that a search found in this cell."]}, "run_times": {"this_property": ["Our DFT code, r²SCAN+U single point with density of states (30 atoms, 75 k-points, 726-point k-mesh for the density of states, spin-polarised): 21 min on 16 vCPUs (Intel Xeon)."]}}